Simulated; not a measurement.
{"material": "AlN with La on 16.7% of the cation sites, with the dopants filling adjacent basal planes in turn, stress-free", "series": ["AlN with 8 La on cation sites, in a cell of 48 formula units, stress-free: the dopants' arrangement changes", "AlN with 8 X on cation sites, in a cell of 48 formula units, with the dopants filling adjacent basal planes in turn, stress-free: the element X changes", "AlN with n La on cation sites, in a cell of 48 formula units, with the dopants filling adjacent basal planes in turn, stress-free: the number n changes"], "method": "Plane-wave PAW DFT in our DFT code, with static nuclei, in a neutral periodic cell of 48 formula units, Al40La8N48. Structures were searched with the learned potential PET-MAD, which also proposed the steps, and relaxed on r²SCAN+rVV10's forces at the k-point (¼, ¼, ¼). Values in r²SCAN, PBEsol and LDA are each relaxed again in that functional, on its own lattice, and HSE06's are single points on the r²SCAN+rVV10 structures. Energies, gaps and charges are taken on four k-points that include Γ, after a search for lower electronic states, which also tries spin in the main method, and in the others if the gap is narrow. A gap is between the last filled and the first empty level there, a defect's included. The smooth cutoff is centred at 570 eV, or 510 eV in HSE06. The cell's size and c/a are free, and it keeps its hexagonal shape. Coordinations are Hoppe's effective ones, with their weighted bond lengths. The dopants' and vacancies' sites aren't searched again in the reversed state, so it can differ in energy. Uniform reversal is a climbing elastic band on which the columns of atoms along c are held in step. The atoms are otherwise free. A barrier is its top over the starting state. That top wasn't tested for a second unstable direction, so a lower way may lie beside it. The polarisation is half the charge that a reversal moves along c, by Berry phases. Those phases, and the images' and the reversed state's energies, are at (¼, ¼, ¼). The steepest slope is the field along c at which the band's own path would run downhill throughout. Nothing is relaxed in a field, so it only estimates the intrinsic coercive field. Real films switch by nuclei and moving walls, at lower fields. The free path holds no atoms, and its barrier depends on the cell's size. It was searched with PET-MAD, on which its way between the saddles rests. The other methods have only the saddle that is highest in the main one.", "known_errors": ["The checks against measurements give mean differences, for r²SCAN+rVV10 unless another method is named. Our marks were set beforehand. A value's is in brackets, and changes between compositions or stresses have to be within 50% of their size, with 80% going the right way.", "The polarisation, against the remanent one of AlScN, AlBN, AlYN, AlGdN, GaScN and ZnMgO films: 7% off on 15 values (mark 10%); the changes are 37% off; 6 of 6 go the right way. This met our marks.", "The steepest slope of a uniform reversal's energy against its polarisation, in stress-free cells, against alloy films' coercive fields: 4.0 times as large on 9 values (mark 50%). This missed our marks. In clamped AlScN it's 6 times. Films switch by nuclei and moving walls.", "That slope's relative changes, against those of coercive fields: the changes are 39% off; 12 of 14 go the right way. This met our marks.", "Barriers have no measured values. Other dopants weren't checked, nor the effects of vacancies.", "VASP's r²SCAN+rVV10 differs by 1% on 6 barriers (of 228 meV per formula unit on average).", "In undoped crystals, on 24 barriers (of 409 meV per formula unit on average), the differences from the RPA are 3% for r²SCAN+rVV10, 4% for r²SCAN, 8% for PBEsol, 4% for LDA and 2% for HSE06.", "The free path is searched twice, the second time harder, and the lower sound one is kept. ", "Our DFT code warns that the Berry phases' mesh is coarse, but 2×2×4 k-points changed 7 polarisations by 0.2% at most.", "Another quasi-random arrangement of the dopants changed 12 uniform barriers by 4% on average, and 19 meV per formula unit at most."], "doubts": ["Some of these results are doubtful; see the notes after them."], "starting_state": {"r²SCAN+rVV10": {"a_A": 3.222, "c_A": 5.289, "c_over_a": 1.642, "mean_u": 0.3787, "least_and_most_buckling_of_a_column_A": [0.45, 0.78], "volume_per_cation_site_A3": 23.78, "by_element": {"Al": {"coordination": 3.9, "bond_A": 1.919, "bader_charge_e": 2.48}, "La": {"coordination": 3.7, "bond_A": 2.258, "bader_charge_e": 1.69}, "N": {"coordination": 3.6, "bond_A": 1.937, "bader_charge_e": -2.35}}}, "gap_eV": {"r²SCAN+rVV10": 1.94, "HSE06": 2.7}}, "uniform_reversal": {"by the layered hexagonal structure": {"motion": "Each buckled layer flattens, and buckles the other way.", "barrier_meV_per_formula_unit": {"r²SCAN+rVV10": 388.8, "r²SCAN": 391.6, "PBEsol": 332.3, "LDA": 344.4, "HSE06": 373.3}, "polarisation_uC_per_cm2": {"r²SCAN+rVV10": 121.1, "r²SCAN": 120.7, "PBEsol": 119.8, "LDA": 121.8}, "steepest_slope_as_a_field_there_and_back_MV_per_cm": {"r²SCAN+rVV10": [35.6, 35.4], "r²SCAN": [35.7, 35.8], "PBEsol": [31.4, 31.5], "LDA": [32.3, 32.2]}, "reversed_state's_energy_meV_per_formula_unit": {"r²SCAN+rVV10": 0.1, "r²SCAN": 0.1, "PBEsol": 0.1, "LDA": 0.1}, "r²SCAN+rVV10": {"anions'_mean_travel_against_the_cations_A": 1.283, "effective_charge_of_an_anion_over_that_travel_e": -2.8, "images": {"charge_switched_uC_per_cm2": [0.0, 2.8, 10.7, 22.7, 39.9, 62.7, 90.8, 121.1, 143.2, 165.4, 186.7, 205.5, 220.7, 232.1, 239.7, 242.3], "energy_meV_per_formula_unit": [0.0, 7.1, 42.6, 105.9, 188.5, 275.7, 352.0, 388.1, 367.9, 318.5, 251.7, 174.9, 99.7, 40.0, 6.6, 0.1], "largest_force_left_eV_per_A": 0.08}}, "top": {"r²SCAN+rVV10": {"a_A": 3.461, "c_A": 4.546, "c_over_a": 1.314, "mean_u": 0.5, "least_and_most_buckling_of_a_column_A": [0.0, 0.0], "volume_per_cation_site_A3": 23.58, "by_element": {"Al": {"coordination": 4.2, "bond_A": 1.969, "bader_charge_e": 2.48}, "La": {"coordination": 4.0, "bond_A": 2.249, "bader_charge_e": 1.76}, "N": {"coordination": 3.8, "bond_A": 1.972, "bader_charge_e": -2.36}}}, "gap_eV": {"r²SCAN+rVV10": 0.95, "HSE06": 1.65}}}}, "lowest_free_path_found": {"search": "PET-MAD relaxed 10 paths, towards 1 reversed state. The one that was kept, by its r²SCAN+rVV10 top, began as the route by the layered hexagonal structure, taken by single columns. It has 5 high summits in PET-MAD, of which r²SCAN+rVV10 refined 1.", "barrier_meV_per_formula_unit": {"r²SCAN+rVV10": 29.3, "LDA": 29.9, "HSE06": 27.4}, "PET-MAD": {"deepest_well_on_the_way_under_both_polar_states_meV_per_formula_unit": 67}, "r²SCAN+rVV10": {"barrier_eV_per_cell": 1.41, "barrier_over_the_lowest_uniform_one": 0.08, "columns_at_the_top": {"under a fifth of the way": 2, "on their way": 2, "over four fifths of the way": 20}}, "top": {"r²SCAN+rVV10": {"a_A": 3.217, "c_A": 5.335, "c_over_a": 1.658, "mean_u": 0.5937, "least_and_most_buckling_of_a_column_A": [-0.82, 0.77], "volume_per_cation_site_A3": 23.9, "by_element": {"Al": {"coordination": 3.9, "bond_A": 1.914, "bader_charge_e": 2.48}, "La": {"coordination": 3.8, "bond_A": 2.291, "bader_charge_e": 1.72}, "N": {"coordination": 3.5, "bond_A": 1.932, "bader_charge_e": -2.36}}}, "gap_eV": {"r²SCAN+rVV10": 1.9, "HSE06": 2.62}}}, "changes": {"from": "AlN with La on 16.7% of the cation sites, stress-free", "the barrier to uniform reversal by the layered hexagonal structure, in meV per formula unit": {"r²SCAN+rVV10": 56.7, "r²SCAN": 54.3, "PBEsol": 54.7, "LDA": 60.4, "HSE06": 48.6, "methods_agree_on_the_sign": "yes"}, "the barrier on the lowest free path found, in meV per formula unit": {"r²SCAN+rVV10": -14.8, "LDA": -16.4, "HSE06": -12.7, "methods_agree_on_the_sign": "yes among these, but there is no value in r²SCAN and PBEsol"}, "the polarisation that reverses by the layered hexagonal structure, in μC/cm²": {"r²SCAN+rVV10": -1.2, "r²SCAN": -1.2, "PBEsol": -1.3, "LDA": -1.3, "methods_agree_on_the_sign": "yes"}}, "r²SCAN+rVV10_structure_at_the_top_by_the_layered_hexagonal_structure": {"cell_A": [[10.382, 0.0, 0.0], [0.0, 11.989, 0.0], [0.0, 0.0, 9.092]], "fractional_positions": {"Al": "0.0007 0.0257 0.9697; 0.1442 0.2432 0.9697; 0.9963 0.1682 0.2456; 0.1506 0.4107 0.2533; 0.0003 0.0071 0.4697; 0.1584 0.2490 0.4697; 0.9963 0.1682 0.6938; 0.1506 0.4106 0.6861; 0.0105 0.6684 0.2523; 0.1665 0.9314 0.2549; 0.9918 0.4991 0.4697; 0.1735 0.7570 0.4697; 0.0105 0.6683 0.6870; 0.1665 0.9313 0.6845; 0.3290 0.1794 0.2530; 0.4978 0.4236 0.2537; 0.3366 0.0069 0.4697; 0.5012 0.2527 0.4697; 0.3290 0.1794 0.6863; 0.4979 0.4236 0.6857; 0.3343 0.6631 0.2517; 0.4966 0.9072 0.2535; 0.3234 0.4970 0.4697; 0.5057 0.7417 0.4697; 0.3343 0.6631 0.6878; 0.4964 0.9072 0.6859; 0.8352 0.2356 0.9698; 0.6688 0.1629 0.2506; 0.8225 0.4065 0.2539; 0.6641 0.9962 0.4697; 0.8320 0.2439 0.4697; 0.6688 0.1630 0.6889; 0.8225 0.4064 0.6854; 0.6740 0.4818 0.9695; 0.6831 0.6583 0.2587; 0.8405 0.9228 0.2537; 0.6664 0.4950 0.4697; 0.8435 0.7534 0.4697; 0.6831 0.6583 0.6806; 0.8405 0.9228 0.6857", "La": "0.9582 0.4971 0.9697; 0.1930 0.7846 0.9697; 0.3490 0.0303 0.9697; 0.5204 0.2676 0.9697; 0.3016 0.4772 0.9696; 0.5306 0.7052 0.9697; 0.6592 0.9825 0.9696; 0.8547 0.7622 0.9697", "N": "0.0005 0.0062 0.2478; 0.1590 0.2489 0.2479; 0.9962 0.1682 0.4697; 0.1560 0.4139 0.4697; 0.0005 0.0062 0.6916; 0.1590 0.2489 0.6915; 0.9917 0.1734 0.9696; 0.1190 0.3857 0.9698; 0.9888 0.4991 0.2526; 0.1740 0.7592 0.2523; 0.0087 0.6678 0.4698; 0.1675 0.9261 0.4697; 0.9888 0.4990 0.6868; 0.1741 0.7592 0.6870; 0.0326 0.6683 0.9695; 0.1551 0.9708 0.9697; 0.3371 0.0080 0.2522; 0.5023 0.2542 0.2503; 0.3314 0.1750 0.4697; 0.4957 0.4198 0.4697; 0.3370 0.0080 0.6871; 0.5024 0.2542 0.6891; 0.3113 0.2170 0.9696; 0.5119 0.4542 0.9696; 0.3225 0.4962 0.2523; 0.5095 0.7393 0.2528; 0.3347 0.6646 0.4696; 0.4972 0.9103 0.4697; 0.3224 0.4962 0.6870; 0.5094 0.7393 0.6865; 0.3345 0.6555 0.9699; 0.4735 0.8824 0.9696; 0.6645 0.9948 0.2513; 0.8308 0.2443 0.2457; 0.6645 0.1629 0.4696; 0.8279 0.4082 0.4697; 0.6645 0.9948 0.6881; 0.8308 0.2443 0.6937; 0.6911 0.1587 0.9699; 0.7868 0.3756 0.9697; 0.6662 0.4962 0.2513; 0.8432 0.7537 0.2517; 0.6804 0.6625 0.4697; 0.8368 0.9202 0.4697; 0.6662 0.4962 0.6880; 0.8431 0.7537 0.6877; 0.7286 0.6177 0.9696; 0.8625 0.9458 0.9697"}}, "notes_on_the_results": {"doubts": ["In r²SCAN and PBEsol no saddle was found near the free path's top, so it has no value there.", "In PET-MAD the free path passes through a structure 67 meV per formula unit below both polar states. The barrier that is given counts from the start, and the climb out of that structure is larger.", "The free path's top lies at 0.75 eV a cell in PET-MAD and 1.40 in r²SCAN+rVV10, where an atom has moved 0.21 Å from the path. So the search is a poor guide here, and it wasn't tested that this saddle still joins the two states."]}, "run_times": ["one route's r²SCAN+rVV10 relaxations and elastic bands in our DFT code, with starts and steps from PET-MAD (96 atoms): 1,865 s on 4 vCPUs (AMD EPYC).", "a search for paths with PET-MAD, and its r²SCAN+rVV10 saddles in our DFT code (96 atoms): 4,202 s on 8 vCPUs (AMD EPYC).", "a search for paths with PET-MAD, and its r²SCAN+rVV10 saddles in our DFT code (96 atoms): 5,935 s on 16 vCPUs (Intel Xeon).", "r²SCAN+rVV10 single points in our DFT code, with a search for lower electronic states and Bader charges (96 atoms): 357 s on 8 vCPUs (AMD EPYC).", "the phases, bands and saddle relaxed again in r²SCAN, in our DFT code, with steps from PET-MAD (96 atoms): 4,194 s on 8 vCPUs (Intel Xeon).", "r²SCAN single points in our DFT code, with a search for lower electronic states (96 atoms): 390 s on 8 vCPUs (Intel Xeon).", "the phases, bands and saddle relaxed again in PBEsol, in our DFT code, with steps from PET-MAD (96 atoms): 3,364 s on 8 vCPUs (Intel Xeon).", "PBEsol single points in our DFT code, with a search for lower electronic states (96 atoms): 440 s on 8 vCPUs (AMD EPYC).", "the phases, bands and saddle relaxed again in LDA, in our DFT code, with steps from PET-MAD (96 atoms): 990 s on 8 vCPUs (AMD EPYC).", "LDA single points in our DFT code, with a search for lower electronic states (96 atoms): 123 s on 8 vCPUs (Intel Xeon).", "HSE06 single points in our DFT code, with a search for lower electronic states (96 atoms): 56 s on one H100.", "r²SCAN+rVV10 single points in our DFT code, with a search for lower electronic states and Berry phases (96 atoms): 158 s on 8 vCPUs (AMD EPYC).", "r²SCAN single points in our DFT code, with a search for lower electronic states and Berry phases (96 atoms): 877 s on 8 vCPUs (Intel Xeon).", "PBEsol single points in our DFT code, with a search for lower electronic states and Berry phases (96 atoms): 334 s on 8 vCPUs (AMD EPYC).", "LDA single points in our DFT code, with a search for lower electronic states and Berry phases (96 atoms): 316 s on 8 vCPUs (Intel Xeon)."]}